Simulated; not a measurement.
{"formula": "Rb2BaPaSe4", "space_group": "P2/m", "property": "Bader charges", "method": {"name": "r²SCAN+rVV10, with Bader's analysis of the density", "program": "our DFT code", "known_error": "In our tests on over 100 crystals, our DFT code's and VASP's mean charges of an element differed by 0.01 e in the median, and by about 0.3 e at most, in perchlorates, where our DFT code's match a calculation with all the electrons."}, "notes": ["A Bader charge is not an oxidation state: in a salt it's usually smaller, and in an alloy it also counts how the atoms share the space.", "Our own script averages the atoms' charges, and gives any maximum of the density on a bond between two like atoms of a non-metal or metalloid to those atoms.", "The values leave out spin–orbit coupling.", "The remaining notes are on the crystal's structure and ground state.", "Few compounds of Pa have been made, so a missing competing phase is likelier than usual.", "A partly filled 5f shell has several states in r²SCAN, and a calculation can end in one that is up to 0.1 eV per atom above the lowest, with another gap and another ranking of the magnetic orders.", "r²SCAN puts the filled 5f levels of protactinium too high and the empty ones too low, so the real gap may be much wider than r²SCAN's.", "With spin–orbit coupling a gap in r²SCAN+rVV10 is usually too narrow, so it needn't be nearer the real one than the gap without.", "r²SCAN+rVV10 can choose the wrong magnetic order, or give one to a crystal that really has none."], "caution": "The crystal's structure or ground state is in some doubt; see the notes after the results.", "values": {"mean_charges_e": {"Rb": 0.79, "Ba": 1.42, "Pa": 2.12, "Se": -1.28}, "mean_basin_volumes_Å3": {"Rb": 29.9, "Ba": 27.7, "Pa": 22.5, "Se": 41.7}}, "structure": {"cell": {"a": 7.914, "b": 4.458, "c": 8.261, "beta": 108.06}, "sites": [["Rb", "1a", 0, 0, 0], ["Rb", "1e", 0.5, 0.5, 0], ["Ba", "1f", 0, 0.5, 0.5], ["Pa", "1g", 0.5, 0, 0.5], ["Se", "2m", 0.2733, 0, 0.7075], ["Se", "2n", 0.2922, 0.5, 0.2991]], "relaxed_in": "r²SCAN+rVV10", "starting_structure": "a calculated one from the Alexandria database"}, "ground_state": {"method": "r²SCAN+rVV10", "program": "our DFT code", "energy_above_hull_meV_per_atom": 16, "magnetic_order": "antiferromagnetic", "kind_of_order_is_decided_in_this_method": false}, "notes_on_the_results": {"notes": ["The remaining notes are on the crystal's structure and ground state.", "The ground state's moments on protactinium are the spins alone, without the orbital moments that spin–orbit coupling brings. The real moments on protactinium, and their order, may be quite different, or they may vanish.", "The magnetic order is undecided, since the lowest states are too close to rank with confidence.", "The gap depends on the order: in r²SCAN+rVV10 and on the same k-points, another state, with a net moment of 1.0 μB per formula unit, has a gap that is 0.13 eV narrower."]}, "run_times": {"this_property": ["Our DFT code, r²SCAN+rVV10 single point with Bader charges (16 atoms, 72 k-points, spin-polarised): 1.7 min on 16 vCPUs (Intel Xeon)."]}}